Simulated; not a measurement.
{"formula": "Mg2AlCr3S8", "space_group": "R-3m", "property": "Bader charges", "method": {"name": "r²SCAN, with Bader's analysis of the density", "program": "our DFT code", "known_error": "In our tests on over 100 crystals, our DFT code's and VASP's mean charges of an element differed by 0.01 e in the median, and by about 0.3 e at most, in perchlorates, where our DFT code's match a calculation with all the electrons."}, "notes": ["Sites are numbered by element in the order of the structure's list, and are given only where an element's atoms differ by 0.05 e or more.", "A Bader charge is not an oxidation state: in a salt it's usually smaller, and in an alloy it also counts how the atoms share the space.", "Our own script averages the atoms' charges, and gives any maximum of the density on a bond between two like atoms of a non-metal or metalloid to those atoms.", "The remaining notes are on the crystal's structure and ground state.", "r²SCAN can choose the wrong magnetic order, or give one to a crystal that really has none."], "caution": "The crystal's structure or ground state is in some doubt; see the notes after the results.", "values": {"mean_charges_e": {"Mg": 1.67, "Al": 2.37, "Cr": 1.44, "S": -1.25}, "charges_of_unlike_sites_e": {"S1": -1.14, "S2": -1.29}, "mean_basin_volumes_Å3": {"Mg": 6.3, "Al": 4.7, "Cr": 9.8, "S": 27.1}}, "structure": {"cell": {"a": 7.209, "c": 17.569}, "sites": [["Mg", "6c", 0, 0, 0.3759], ["Al", "3a", 0, 0, 0], ["Cr", "9d", 0.5, 0, 0.5], ["S", "6c", 0, 0, 0.2377], ["S", "18h", 0.1499, 0.8501, 0.0872]], "relaxed_in": "r²SCAN", "starting_structure": "a calculated one from the Materials Project"}, "ground_state": {"method": "r²SCAN", "program": "our DFT code", "energy_above_hull_meV_per_atom": 1, "magnetic_order": "antiferromagnetic"}, "notes_on_the_results": {"notes": ["The remaining notes are on the crystal's structure and ground state.", "Without a U, the gap in r²SCAN of a compound with moments on an open d shell can be several times too narrow."]}, "run_times": {"this_property": ["Our DFT code, r²SCAN single point with Bader charges (28 atoms, 98 k-points, spin-polarised): 33 s on 16 vCPUs (AMD EPYC)."]}}